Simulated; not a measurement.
{"formula": "ZnSn2O5", "space_group": "Cmcm", "property": "point defect", "of": {"defect": "Zn on Sn's site"}, "method": {"name": "r²SCAN supercell at one k-point, searched from several starting structures in PBEsol, corrected for its size, and set against HSE06's band edges", "program": "VASP 6.6.1, with our DFT code for the band edges and the permittivity, and pydefect 0.10.1 for the correction", "known_error": "This sort of defect wasn't checked systematically, but donors' levels deeper than 0.1 eV were 0.4 eV from measured ones on average, and anion vacancies' 0.6 eV, and localised holes were up to 0.8 eV too deep; formation energies were 0.5 eV off for Schottky and Frenkel pairs, nearly all in halides, and a like calculation of neutral oxygen vacancies was 0.8 eV off."}, "notes": ["Charges from +2 to −2 were calculated, in a supercell of 80 atoms whose images lie 10.3 Å apart. There, at one mean-value k-point, away from Γ, VASP relaxed 14 defect structures with PBEsol, and then, with r²SCAN, the best at each charge that the defect held. A relaxation stops, often at its first step in the second functional, once it is predicted to gain under 4 meV more in the first or 8 meV in the second, and that gain is counted. One that runs out of steps may have up to 50 meV left. The size correction (after Kumagai and Oba) uses a static permittivity of 9.2 to 15.7 by axis.", "The remaining notes are on the crystal's structure and ground state.", "The gap of an oxide of Zn, Cd, In or tetravalent Sn in r²SCAN is often half the real one."], "caution": "Some of these results are doubtful; see the notes after them.", "values": {"host_band_gap_eV": 2.74, "stable_charges": [0, -1, -2], "further_charges_may_be_stable": true, "transition_levels": [{"charges": "0/-1", "above_valence_band_eV": null, "below_conduction_band_eV": null}, {"charges": "-1/-2", "above_valence_band_eV": 1.76, "below_conduction_band_eV": 0.98, "kind": "hole localised at the defect"}], "formation_energy_with_fermi_level_at_valence_band_top_eV": {"+2": 4.03, "0": 3.44, "-1": 3.58, "-2": 5.34}, "formation_energy_with_fermi_level_in_mid_gap_eV": 2.21, "growth_for_these_energies": {"favours_the_defect": "most", "chemical_potentials_from_elements_at_0_K_eV": {"Zn": -2.17, "Sn": -3.41}, "in_equilibrium_with": ["the phases into which the crystal would decompose, in its place", "O₂ gas at 1000 K and 1 bar", "solid SnO₂ from the Materials Project", "solid ZnO from the Materials Project"]}, "opposite_growth": {"chemical_potentials_from_elements_at_0_K_eV": {"Zn": -0.47, "Sn": 0.0}, "in_equilibrium_with": ["the phases into which the crystal would decompose, in its place", "elemental Sn", "solid SnO₂ from the Materials Project", "solid ZnO from the Materials Project"], "adds_to_formation_energy_eV": 1.7}, "unpaired_electrons": {"0": 0, "-1": 1, "-2": 0}}, "structure": {"cell": {"a": 3.937, "b": 10.326, "c": 10.28}, "sites": [["Zn", "4c", 0, 0.1823, 0.25], ["Sn", "8f", 0, 0.1368, 0.567], ["O", "4c", 0, 0.7752, 0.25], ["O", "8f", 0, 0.0513, 0.1135], ["O", "8f", 0, 0.3076, 0.06]], "relaxed_in": "r²SCAN", "starting_structure": "a calculated one from the Alexandria database"}, "ground_state": {"method": "r²SCAN", "program": "our DFT code", "energy_above_hull_meV_per_atom": 85, "magnetic_order": "none"}, "notes_on_the_results": {"notes": ["Aligned by the mean electrostatic potential, HSE06's valence-band top lies 0.87 eV below r²SCAN's, and its conduction-band bottom 0.25 eV above r²SCAN's, whose gap is 1.62 eV with the supercell's settings. These values leave out spin–orbit coupling, which hardly changes the ground state's gap. Unless it is said below, a deep level stays put while those edges move, so its depth changes by that edge's shift.", "The level (0/−1) isn't settled, since if the localised hole comes out too deep, it comes out too near the valence band. The crossing (0/−2) doesn't depend on that, and lies 0.95 eV above the valence-band top. At the level (−1/−2) the hole is localised on a single O (one with 1 Sn and 2 Zn neighbours). Its energy is taken from the orbital that it empties, in the distorted cell with that orbital filled, since r²SCAN would spread it out, and moves with the valence-band top from r²SCAN to HSE06. In our tests holes that spread this far over their neighbours came out 0.2 to 0.3 eV too deep in a cell of the usual size. It isn't clear whether one of its orbitals shifts with a band edge from r²SCAN to HSE06, which leaves its donor level unsettled.", "At a charge of −2, it has 5 O at 1.94 to 2.16 Å, where Sn had 6 O at 2.00 to 2.19 Å (of which 1 O is now 3.03 Å away). At a charge of 0, it has 5 O at 1.90 to 2.17 Å, where Sn had 6 O at 2.00 to 2.19 Å (of which 1 O is now 2.70 Å away), and lies 0.5 Å off the site, and one O atom has moved 1.1 Å off its site, and two O have formed a bond of 1.58 Å. At a charge of −1 the defect has the localised hole. 40% of its orbital is on one O, with 21% in all on two more O and 20% in all on two Zn nearby. The first O's 2 bonds to Zn, of 1.90 to 2.08 Å, lengthen by between 0.03 and 0.06 Å, and its bond to Sn, of 1.96 Å, lengthens by 0.05 Å.", "These energies put the crystal 85 meV per atom above its competing phases of other formulas, so it is taken as level with them, which narrows the chemical potentials' range or fixes them.", "The following capture's numbers are only for information, and aren't settled, since the carrier is loosely trapped, and in GaN such a one's emission came out 0.8 eV too low. At a charge of −1 the defect can capture an electron from the conduction-band bottom, which frees 0.98 eV. The atoms then move, by 1.7 amu^½ Å in mass-weighted distance, and give 0.68 eV to phonons, so the emission peaks at 0.30 eV. Of that relaxation, 0.32 eV is the correction for the cell's size, mostly for the ions' polarisation beyond it. The motion and its forces are only those within the cell. By the forces that set off that motion, the phonons' mean energy is 61 meV, and so the Huang–Rhys factor is 11. That makes the band 0.48 eV wide at half its height in the cold, and 0.53 eV at 300 K. The two states' parabolas cross 0.03 eV up, which is the classical barrier to capture without light. Any error in HSE06's gap passes into these energies.", "By this method a hole also traps itself in the perfect crystal, by 0.37 eV, so no more than the rest of its depth binds it to the defect.", "These numbers aren't settled, and are only for information. With the Fermi level at the valence-band top, the formation energy came out at 3.59 eV at a charge of +1. Counted from the valence-band top, the runs put the level (0/−1) at 0.14 eV.", "O₂ is taken as no richer than at 1000 K and 1 bar, and all else is at 0 K. With the Fermi level less than 0.07 eV below the conduction-band bottom its energy is below zero, so it would form until it had pushed the Fermi level back. No growth is in equilibrium with so unstable a crystal. Its own atoms' chemical potentials are on average 0.09 eV higher than those that are used, and one element's may be many times that, which would shift the formation energies, but not the levels.", "At a charge of +2, where it isn't stable, the last carriers may be the band's own, which only so small a cell holds near the defect. This Zn has no valence electron left to give once the defect's charge is −2, so at 0 the further holes are on the host's atoms. Only the nearest neighbours are listed, so longer bonds may be left out. HSE06 often makes so wide a gap too narrow, by a few tenths of an eV or, in the widest, by over 2 eV, so levels may lie further from one edge or both than is given, and one just inside the true gap may be missed. The edges' error also passes into the formation energies of charged states, and of those with a shallow or localised carrier."]}, "run_times": {"this_property": ["Our DFT code, r²SCAN single point (16 atoms, 48 k-points): 11 s on 4 vCPUs (Intel Xeon Platinum 8259CL).", "Our DFT code, HSE06 single point with band energies (16 atoms, 81 k-points, bands at 3 k-points): 83 s on 16 vCPUs (Intel Xeon).", "Our DFT code, r²SCAN single point with band energies (16 atoms, 96 k-points, bands at 4 k-points): 12 s on 4 vCPUs (Intel Xeon 6975P-C).", "Our DFT code, r²SCAN DFPT Γ-point phonons, permittivity and Born charges with their ground state (16 atoms, 80 k-points, further k-points of its own for the field's response): 6.0 min on 4 vCPUs (Intel Xeon Platinum 8488C).", "pydefect, finite-size charge corrections, 23 runs: 2 to 8 s each on 4 vCPUs (AMD EPYC), summing to 90 s.", "Its runs, timed or not, include those on the perfect crystal, and any on an element, but not those behind its hull of competing phases."]}}